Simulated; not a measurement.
{"conductor": "NiSi2 (fluorite)", "space_group": "Fm-3m (225)", "shape": "a free-standing (110) film", "atoms_in_the_bare_cut's_repeat": "Ni2Si4", "nominal_thickness_nm_at_r²SCAN's_lattice": 0.38, "series": ["The (110) films of NiSi2 (fluorite)"], "about": "The ballistic conductance counts the channels that are open along the current, with the atoms at rest. It's the most that this perfect periodic structure could pass, with ideal contacts, and isn't a resistivity: a real line conducts far less once it's longer than a mean free path, and roughness can scatter its surface's states most.", "method": "Plane-wave PAW DFT in VASP, in r²SCAN, PBEsol and RPBE, at 450 eV, with the datasets Si and Ni, about 15 Å of vacuum and no dipole correction. The structure is r²SCAN's, and in PBEsol and RPBE it's scaled evenly to that method's own bulk volume, without being relaxed again. The self-consistent run, which gives the work function, has a Gaussian smearing of 0.06 eV, and k-points that span 60 Å or more. In its fixed potential we took the bands and their slopes at 258 k-points in r²SCAN, on a mesh that is 2 times as fine near the Fermi level. Our own script then continued each level linearly across its cell of that mesh, found the chemical potential at 300 K, and averaged the number of open channels over the electrons' energies. The bulk's values are calculated likewise, along the same direction. The nominal thickness is that of a layer that holds the conductor's atoms at the bulk's mean volume for an atom. The excess energy is at 0 K, over as much of the bulk crystal as its atoms make. 1 fΩ m² is 10⁻¹⁵ Ω m², and one quantum is 77.5 µS.", "structure_found_by": "It's a flat cut through the crystal. It keeps r²SCAN's bulk lattice along its plane, in the shortest repeat. PBEsol relaxed all its atoms, both as cut and from a shaken start with no symmetry. The shaken one ended no lower, to within 4 meV, so r²SCAN then relaxed the other. Longer repeats and other packings weren't searched, so it needn't be the lowest form, and a real film might reconstruct or break up. r²SCAN's relaxation has 0.1 eV of smearing, and k-points that span 40 Å or more. With those it also tried a start with parallel moments and one with mixed signs. No moment of 0.1 μB stayed that lowers the cell by 3 meV, so the final runs start with no spin.", "tests": "Our sums gave free electrons' exact conductance within 1% in one, two and three dimensions, but they can miscount at a node or a small gap, usually upwards, unless the mesh there is very fine. Several metals' bulk conductances are within about 1% of those that a second code, our DFT code, gave by another method, and CoSi's and CuAl2's within 3%. A finer mesh moved most tested bulks' by at most about 1%. In seven films, of Cu, Ru, Mo, NiAl, MoP, CoSi and NbAs, a cutoff of 600 eV, 5 Å more vacuum, denser k-points or a finer mesh for the bands moved r²SCAN's conductance by at most 1.1%, its excess energy by 0.4% and its work function by 0.03 eV (0.7%). ", "lab_check": "The conductance hasn't been checked against measurements. The work functions missed our check, on 24 clean faces of ten elements, in films of 1.5 nm or more, against Derry, Kern and Worth's recommended values (as arXiv:1902.07811 quotes them). On average r²SCAN's were 0.28 eV (5.9%) off, PBEsol's 0.20 eV (4.2%) and RPBE's 0.41 eV (8.7%), mostly too low, where our mark was 5%. Their changes between faces were 38 to 43% off, against a mark of 35%, though about 89% had the right sign.", "results": {"r²SCAN": {"ballistic_conductance_along": {"[1-10]": {"in_quanta_of_2e2_over_h_per_nm_of_width": 2.13, "per_area_of_the_cross_section_per_fOhm_m2": 0.434, "the_bulk's_per_fOhm_m2": 0.551, "over_the_bulk's": 0.787, "quanta_with_the_chemical_potential_shifted_by_eV": {"-0.2": 1.48, "-0.1": 1.56, "+0.1": 2.87, "+0.2": 3.53}, "conductivity_over_the_bulk's_if_all_states_had_one_lifetime": 0.596}, "[001]": {"in_quanta_of_2e2_over_h_per_nm_of_width": 3.2, "per_area_of_the_cross_section_per_fOhm_m2": 0.652, "the_bulk's_per_fOhm_m2": 0.522, "over_the_bulk's": 1.25, "quanta_with_the_chemical_potential_shifted_by_eV": {"-0.2": 2.48, "-0.1": 2.58, "+0.1": 3.92, "+0.2": 4.48}, "conductivity_over_the_bulk's_if_all_states_had_one_lifetime": 1.21}}, "density_of_states_at_the_chemical_potential_per_eV_and_atom_of_the_conductor": 0.297, "the_bulk's_density_of_states": 0.272, "work_function_eV": 4.47, "excess_energy_eV_per_atom": 0.581, "excess_energy_per_nominal_surface_J_m2": 1.36}, "PBEsol": {"lengths_scaled_by": 1.0016, "ballistic_conductance_along": {"[1-10]": {"in_quanta_of_2e2_over_h_per_nm_of_width": 2.45, "per_area_of_the_cross_section_per_fOhm_m2": 0.497, "the_bulk's_per_fOhm_m2": 0.584, "over_the_bulk's": 0.852, "quanta_with_the_chemical_potential_shifted_by_eV": {"-0.2": 1.9, "-0.1": 1.92, "+0.1": 3.15, "+0.2": 3.76}, "conductivity_over_the_bulk's_if_all_states_had_one_lifetime": 0.648}, "[001]": {"in_quanta_of_2e2_over_h_per_nm_of_width": 3.48, "per_area_of_the_cross_section_per_fOhm_m2": 0.708, "the_bulk's_per_fOhm_m2": 0.552, "over_the_bulk's": 1.28, "quanta_with_the_chemical_potential_shifted_by_eV": {"-0.2": 3.11, "-0.1": 3.06, "+0.1": 4.17, "+0.2": 4.74}, "conductivity_over_the_bulk's_if_all_states_had_one_lifetime": 1.16}}, "density_of_states_at_the_chemical_potential_per_eV_and_atom_of_the_conductor": 0.347, "the_bulk's_density_of_states": 0.29, "work_function_eV": 4.54, "excess_energy_eV_per_atom": 0.626, "excess_energy_per_nominal_surface_J_m2": 1.46}, "RPBE": {"lengths_scaled_by": 1.0172, "ballistic_conductance_along": {"[1-10]": {"in_quanta_of_2e2_over_h_per_nm_of_width": 2.23, "per_area_of_the_cross_section_per_fOhm_m2": 0.445, "the_bulk's_per_fOhm_m2": 0.595, "over_the_bulk's": 0.748, "quanta_with_the_chemical_potential_shifted_by_eV": {"-0.2": 2.28, "-0.1": 2.16, "+0.1": 2.87, "+0.2": 3.58}, "conductivity_over_the_bulk's_if_all_states_had_one_lifetime": 0.619}, "[001]": {"in_quanta_of_2e2_over_h_per_nm_of_width": 3.26, "per_area_of_the_cross_section_per_fOhm_m2": 0.652, "the_bulk's_per_fOhm_m2": 0.569, "over_the_bulk's": 1.15, "quanta_with_the_chemical_potential_shifted_by_eV": {"-0.2": 3.5, "-0.1": 3.22, "+0.1": 3.84, "+0.2": 4.52}, "conductivity_over_the_bulk's_if_all_states_had_one_lifetime": 1.04}}, "density_of_states_at_the_chemical_potential_per_eV_and_atom_of_the_conductor": 0.267, "the_bulk's_density_of_states": 0.3, "work_function_eV": 4.36, "excess_energy_eV_per_atom": 0.462, "excess_energy_per_nominal_surface_J_m2": 1.05}}, "agreement_on_the_conductance_per_area": {"[1-10]": {"range_across_methods_as_percent_of_their_mean": 14, "it_is": "below the bulk's in every method"}, "[001]": {"range_across_methods_as_percent_of_their_mean": 8, "it_is": "above the bulk's in every method"}}, "inside_the_film": {"about": "In r²SCAN. The shares of the conductance along [1-10] weigh each state by its projections on the atoms' spheres, which favour d orbitals.", "layers": 2, "spacings_of_the_top_layers_in_the_bulk_and_here_A": [[1.903, 1.861]], "percent_of_the_conductance_by_layer_from_the_top": [["NiSi2", 50.0], ["NiSi2", 50.0]]}, "structure_in_r²SCAN": {"repeat_A": [[3.8064, 0.0, 0.0], [0.0, 5.3831, 0.0]], "currents'_directions": {"[1-10]": [1.0, 0.0, 0.0], "[001]": [0.0, 1.0, 0.0]}, "atoms_A": [["Si", 0.0, 4.125, 7.568], ["Si", 0.0, 1.258, 7.568], ["Ni", 1.903, 2.692, 7.423], ["Si", 1.903, 1.434, 9.332], ["Si", 1.903, 3.949, 9.332], ["Ni", 0.0, 0.0, 9.477]]}, "run_times": ["r²SCAN relaxation of a bulk crystal, in VASP, 2 runs (3 atoms): 15 to 37 s each on 16 vCPUs (Intel Xeon).", "r²SCAN bands of a bulk crystal, in VASP (3 atoms): 272 s on 32 vCPUs (AMD EPYC).", "PBEsol relaxation of a bulk crystal, in VASP, 2 runs (3 atoms): 10 to 131 s each on 16 vCPUs (AMD EPYC, Intel Xeon).", "PBEsol bands of a bulk crystal, in VASP (3 atoms): 109 s on 32 vCPUs (AMD EPYC).", "RPBE relaxation of a bulk crystal, in VASP, 2 runs (3 atoms): 12 to 18 s each on 16 vCPUs (AMD EPYC).", "RPBE bands of a bulk crystal, in VASP (3 atoms): 127 s on 32 vCPUs (AMD EPYC).", "PBEsol relaxation of a film, in VASP, 2 runs (6 atoms): 42 to 105 s each on 16 vCPUs (AMD EPYC).", "r²SCAN relaxation of a film, in VASP (6 atoms): 137 s on 16 vCPUs (Intel Xeon).", "r²SCAN single point of a film, in VASP, 2 runs (6 atoms): 141 to 349 s each on 16 vCPUs (AMD EPYC, Intel Xeon).", "r²SCAN bands of a film, in VASP (6 atoms): 883 s on 16 vCPUs (Intel Xeon).", "r²SCAN single point of a bulk crystal, in VASP (3 atoms): 211 s on 16 vCPUs (Intel Xeon).", "PBEsol bands of a film, in VASP (6 atoms): 331 s on 16 vCPUs (Intel Xeon).", "PBEsol single point of a bulk crystal, in VASP (3 atoms): 66 s on 16 vCPUs (Intel Xeon).", "RPBE bands of a film, in VASP (6 atoms): 253 s on 16 vCPUs (Intel Xeon).", "RPBE single point of a bulk crystal, in VASP (3 atoms): 81 s on 16 vCPUs (AMD EPYC)."]}